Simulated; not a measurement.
{"material": "Ru on ZnSe(110)", "family": "semiconductors under one contact", "design": {"semiconductor": "ZnSe", "face": "(110)", "contact": "Ru"}, "name": "Ru on ZnSe(110)", "semiconductor": "ZnSe", "semiconductor_face": "(110)", "contact": "Ru", "contact_structure": "hcp", "contact_space_group": "P6_3/mmc", "spin": "none, so any magnetic order is left out", "terminating_element": null, "segregated_element": null, "method": "Periodic cells of alternating semiconductor and contact, each with two interfaces and its own orientation of the contact, which takes the strain. The learned potential PET-MAD chose each cell's endings and arrangement. Our DFT code then relaxed all but the semiconductor's middle in r²SCAN (PAW, 480 eV). A barrier joins r²SCAN's Fermi level to the bulk's HSE06 band edges through the electrostatic potential in that middle, with spin–orbit coupling in the valence edge. It and the interface energy are means of the cell's two interfaces. The interface energy is against the bulk semiconductor and the strained contact, whose strain energy is the learned potential's, at the chemical potentials given, which are in the middle of any range that is left free, and against the pure element for any added atoms. That with no reservoir has each cell at the potentials that favour it least, of those that the two crystals allow. A relaxation has settled once its forces are under 0.12 eV/Å and the next step promises under 0.03 eV, or once they are under 0.35 eV/Å and two steps have gained under 0.03 eV.", "check_against_measurements": {"summary": "The calculated electron barriers were compared with 84 published values, for cleanly laid metals and a few silicides on 16 semiconductors, and their difference between two semiconductors under one contact was 0.42 eV off (root mean square), or 0.38 eV without two partly finished cases. Diamond, SiC, GaN and ZnO were then set aside, as their barriers had been 0.6 to 1.2 eV off in separate checks of changing the contact, and on the other eleven it was 0.30 eV off, against 0.58 eV for predicting none, with barriers that were 0.16 eV too low on average, and nearly 0.4 eV on ZnS, ZnTe and CdTe. The difference between two contacts on one III–V crystal was worse than predicting none, and so was that between two nitrides or other such compounds on Si or Ge. On Ge, counting a later comparison, six of the seven contacts that were calculated under 0.35 eV measure 0.49 to 0.60. The ordered alloys, InAs, GaSb, AlSb, AlP, BP, BAs, BeTe, CdSe, the polar faces of CdS, compound contacts on any of these but Si and Ge, hole barriers, interface energies and the effect of changing the face are unchecked.", "properties": {"electron barrier": {"bar": "missed, with an error in a change of 0.42 eV, against a bar of 0.40 and 1.50 for predicting no change, once two partly finished cases are counted", "least_change_taken_as_resolved": "0.45 eV"}}, "failed": {"a barrier's change between two contacts on one III–V crystal": "an error in a change of 0.22 eV, against a bar of 0.40 and 0.17 for predicting no change", "a barrier's change between two nitrides or other such compounds on Si or Ge": "an error in a change of 0.36 eV, against a bar of 0.40 and 0.26 for predicting no change"}}, "notes": ["every interface is clean and at 0 K; the search lets the outer 3 to 4 Å of each crystal mix, which for a reactive metal can take up most or all of the contact, as that may be only 11 Å thick", "the search is short and can miss the lowest arrangement, and the barriers have no image lowering or band bending", "the k-mesh is shifted to leave out the zone's centre, so states at a band's very edge aren't sampled; a negative barrier means that the Fermi level lies in the band, and its size is rough", "VASP supplied the band edges' small steps from the k-mesh to the true extrema, and the spin–orbit shift"], "caution": "Some of these results are doubtful; see the notes after them.", "electron_barrier_eV": 0.68, "hole_barrier_eV": 1.61, "hse06_band_gap_eV": 2.29, "interface_energy_J_per_m2": 1.84, "interface_energy_with_no_reservoir_J_per_m2": 2.13, "values_are": "means over the cells", "cells_without_a_result": 0, "barrier_standard_error_eV": 0.16, "barrier_standard_error_is": "from these cells' scatter", "chemical_potentials_against_the_elements_eV": {"Zn": -0.85, "Se": -0.85, "Ru": 0.0}, "cells": [{"contact_face": "(0001)", "contact_strains_percent": [2.1, -4.2], "area_angstrom2": 68.1, "formula": "Ru77Se47Zn43", "electron_barrier_eV": 0.53, "hole_barrier_eV": 1.76, "interface_energy_J_per_m2": 1.72, "k_mesh": [4, 4, 1], "largest_force_eV_per_angstrom": 0.104, "relaxation_settled": true, "thickest_mixed_layer_angstrom": 0.0, "contact_atoms": 77, "contact_atoms_over_3.6_angstrom_from_the_semiconductors": 55, "structure_from_the_learned_potential": {"lattice_angstrom": [[4.007, 5.667, 0.0], [-8.015, 5.667, 0.0], [-3.818, -1.503, 45.556]], "species": ["Ru", "Ru", "Ru", "Ru", "Ru", "Ru", "Ru", "Ru", "Ru", "Ru", "Ru", "Ru", "Ru", "Ru", "Ru", "Ru", "Ru", "Ru", "Ru", "Ru", "Ru", "Ru", "Se", "Se", "Se", "Se", "Zn", "Zn", "Se", "Zn", "Zn", "Se", "Se", "Zn", "Se", "Se", "Se", "Zn", "Zn", "Zn", "Zn", "Zn", "Zn", "Se", "Se", "Se", "Se", "Se", "Se", "Zn", "Zn", "Zn", "Se", "Se", "Se", "Zn", "Zn", "Zn", "Se", "Se", "Se", "Zn", "Zn", "Zn", "Se", "Se", "Se", "Zn", "Zn", "Zn", "Se", "Se", "Se", "Zn", "Zn", "Zn", "Se", "Se", "Se", "Zn", "Zn", "Zn", "Se", "Se", "Se", "Zn", "Zn", "Zn", "Se", "Se", "Se", "Zn", "Zn", "Zn", "Zn", "Zn", "Se", "Zn", "Se", "Se", "Zn", "Zn", "Se", "Se", "Se", "Zn", "Zn", "Zn", "Se", "Se", "Se", "Se", "Ru", "Ru", "Ru", "Ru", "Ru", "Ru", "Ru", "Ru", "Ru", "Ru", "Ru", "Ru", "Ru", "Ru", "Ru", "Ru", "Ru", "Ru", "Ru", "Ru", "Ru", "Ru", "Ru", "Ru", "Ru", "Ru", "Ru", "Ru", "Ru", "Ru", "Ru", "Ru", "Ru", "Ru", "Ru", "Ru", "Ru", "Ru", "Ru", "Ru", "Ru", "Ru", "Ru", "Ru", "Ru", "Ru", "Ru", "Ru", "Ru", "Ru", "Ru", "Ru", "Ru", "Ru", "Ru"], "cartesian_positions_angstrom": [[0.313, 3.648, -18.497], [-1.526, 5.708, -18.492], [1.021, 6.236, -18.488], [-0.809, 8.286, -18.467], [-4.07, 5.215, -18.466], [-5.898, 7.275, -18.456], [-3.343, 7.767, -18.453], [2.834, 4.187, -18.45], [-2.249, 3.131, -18.454], [-2.631, 10.356, -18.442], [-0.436, 1.075, -18.433], [-0.047, 5.128, -16.441], [0.671, 7.728, -16.409], [-5.164, 4.115, -16.392], [-0.804, 2.593, -16.39], [-2.634, 4.622, -16.383], [1.745, 3.101, -16.372], [-7.012, 6.204, -16.361], [-3.724, 9.29, -16.352], [-4.478, 6.727, -16.353], [2.432, 5.693, -16.347], [-1.894, 7.235, -16.286], [-1.41, 5.608, -14.502], [-2.253, 8.76, -14.435], [-5.941, 7.266, -14.338], [-1.938, 1.652, -14.338], [-4.095, 5.124, -14.239], [-4.26, 10.826, -14.201], [0.058, 4.248, -12.092], [-1.891, 2.86, -12.003], [-6.067, 8.502, -11.951], [-3.943, 4.274, -11.98], [-4.11, 9.994, -11.925], [-2.034, 8.716, -11.842], [-1.967, 7.078, -10.068], [1.954, 7.097, -10.033], [-6.003, 7.047, -10.018], [0.025, 5.565, -10.073], [-3.974, 5.699, -9.974], [-4.06, 11.408, -9.917], [-1.99, 8.487, -8.019], [-6.02, 8.499, -8.006], [-2.002, 2.831, -8.008], [-4.002, 4.249, -8.015], [-0.005, 4.247, -8.013], [-4.005, 9.899, -8.007], [-2.004, 7.084, -6.011], [-6.011, 7.084, -6.011], [-2.004, 1.417, -6.011], [-4.007, 5.667, -6.011], [-8.014, 5.667, -6.011], [0.0, 5.667, -6.011], [-4.007, 4.25, -4.007], [-4.007, 9.918, -4.007], [0.0, 4.25, -4.007], [-2.004, 8.501, -4.007], [-6.011, 8.501, -4.007], [-2.004, 2.834, -4.007], [-2.004, 7.084, -2.004], [-6.011, 7.084, -2.004], [-2.004, 1.417, -2.004], [-4.007, 5.667, -2.004], [-8.014, 5.667, -2.004], [0.0, 5.667, -2.004], [-4.007, 4.25, 0.0], [-4.007, 9.918, 0.0], [0.0, 4.25, 0.0], [-2.004, 8.501, 0.0], [-6.011, 8.501, 0.0], [-2.004, 2.834, 0.0], [-2.004, 7.084, 2.004], [-6.011, 7.084, 2.004], [-2.004, 1.417, 2.004], [-4.007, 5.667, 2.004], [-8.014, 5.667, 2.004], [0.0, 5.667, 2.004], [-4.007, 4.25, 4.007], [-4.007, 9.918, 4.007], [0.0, 4.25, 4.007], [-2.004, 8.501, 4.007], [-6.011, 8.501, 4.007], [-2.004, 2.834, 4.007], [-2.004, 7.084, 6.011], [-6.011, 7.084, 6.011], [-2.004, 1.417, 6.011], [-4.007, 5.667, 6.011], [-8.014, 5.667, 6.011], [0.0, 5.667, 6.011], [-4.01, 4.221, 7.982], [0.002, 4.237, 8.008], [-4.005, 9.934, 8.046], [-6.005, 8.51, 8.003], [-2.01, 8.495, 8.004], [-1.999, 2.809, 8.022], [-4.082, 5.637, 9.954], [0.027, 5.682, 9.969], [-2.013, 6.995, 9.967], [-3.96, 11.346, 10.058], [-6.021, 7.138, 10.053], [2.021, 7.081, 10.084], [-2.144, 3.15, 11.781], [-1.882, 8.46, 11.857], [0.014, 4.27, 11.993], [-4.142, 4.424, 12.013], [-3.898, 9.816, 12.017], [-5.974, 8.501, 12.092], [-2.977, 10.349, 14.232], [-0.308, 5.106, 14.247], [-6.132, 7.334, 14.339], [-2.091, 7.254, 14.355], [-2.485, 3.21, 14.46], [2.354, 5.679, 14.473], [-2.066, 1.629, 16.263], [-2.428, 8.816, 16.298], [-5.718, 5.733, 16.349], [-0.635, 6.766, 16.354], [1.198, 4.678, 16.395], [-4.986, 8.283, 16.397], [0.501, 2.122, 16.398], [-3.183, 6.239, 16.399], [-3.903, 3.683, 16.401], [-1.343, 4.162, 16.411], [-4.27, 10.864, 16.42], [0.494, 7.816, 18.446], [-4.614, 6.792, 18.453], [1.585, 3.176, 18.454], [-7.159, 6.274, 18.456], [-5.368, 4.228, 18.454], [-2.06, 7.308, 18.459], [-2.804, 4.732, 18.465], [-0.98, 2.66, 18.467], [-3.865, 9.36, 18.47], [-0.234, 5.26, 18.477], [2.3, 5.762, 18.508], [-3.17, 6.257, 20.63], [-3.902, 3.678, 20.627], [-0.623, 6.776, 20.632], [-4.991, 8.314, 20.642], [-5.718, 5.74, 20.635], [-2.44, 8.825, 20.636], [1.203, 4.7, 20.64], [0.473, 2.135, 20.635], [-4.26, 10.889, 20.636], [-1.346, 4.193, 20.633], [-2.079, 1.617, 20.632], [-2.064, 7.31, 22.778], [-2.793, 4.735, 22.772], [0.486, 7.826, 22.775], [-3.886, 9.372, 22.781], [-4.616, 6.797, 22.778], [-5.344, 4.22, 22.774], [2.307, 5.763, 22.78], [1.578, 3.188, 22.787], [-7.166, 6.283, 22.778], [-0.242, 5.25, 22.778], [-0.969, 2.674, 22.779], [-3.174, 6.259, 24.916], [-3.898, 3.677, 24.911], [-0.62, 6.762, 24.914], [-4.992, 8.317, 24.93], [-5.723, 5.734, 24.927], [-2.441, 8.823, 24.92], [1.2, 4.709, 24.934], [0.473, 2.133, 24.933], [-4.267, 10.895, 24.923], [-1.345, 4.194, 24.92], [-2.071, 1.612, 24.916]]}, "structure_relaxed_in_r2scan": {"lattice_angstrom": [[4.007, 5.667, 0.0], [-8.015, 5.667, 0.0], [-3.825, -1.501, 45.528]], "species": ["Ru", "Ru", "Ru", "Ru", "Ru", "Ru", "Ru", "Ru", "Ru", "Ru", "Ru", "Ru", "Ru", "Ru", "Ru", "Ru", "Ru", "Ru", "Ru", "Ru", "Ru", "Ru", "Se", "Se", "Se", "Se", "Zn", "Zn", "Se", "Zn", "Zn", "Se", "Se", "Zn", "Se", "Se", "Se", "Zn", "Zn", "Zn", "Zn", "Zn", "Zn", "Se", "Se", "Se", "Se", "Se", "Se", "Zn", "Zn", "Zn", "Se", "Se", "Se", "Zn", "Zn", "Zn", "Se", "Se", "Se", "Zn", "Zn", "Zn", "Se", "Se", "Se", "Zn", "Zn", "Zn", "Se", "Se", "Se", "Zn", "Zn", "Zn", "Se", "Se", "Se", "Zn", "Zn", "Zn", "Se", "Se", "Se", "Zn", "Zn", "Zn", "Se", "Se", "Se", "Zn", "Zn", "Zn", "Zn", "Zn", "Se", "Zn", "Se", "Se", "Zn", "Zn", "Se", "Se", "Se", "Zn", "Zn", "Zn", "Se", "Se", "Se", "Se", "Ru", "Ru", "Ru", "Ru", "Ru", "Ru", "Ru", "Ru", "Ru", "Ru", "Ru", "Ru", "Ru", "Ru", "Ru", "Ru", "Ru", "Ru", "Ru", "Ru", "Ru", "Ru", "Ru", "Ru", "Ru", "Ru", "Ru", "Ru", "Ru", "Ru", "Ru", "Ru", "Ru", "Ru", "Ru", "Ru", "Ru", "Ru", "Ru", "Ru", "Ru", "Ru", "Ru", "Ru", "Ru", "Ru", "Ru", "Ru", "Ru", "Ru", "Ru", "Ru", "Ru", "Ru", "Ru"], "cartesian_positions_angstrom": [[0.307, 3.644, -18.479], [-1.514, 5.69, -18.499], [1.013, 6.231, -18.472], [-0.805, 8.274, -18.451], [-4.073, 5.213, -18.449], [-5.901, 7.27, -18.456], [-3.348, 7.762, -18.442], [2.831, 4.169, -18.441], [-2.26, 3.134, -18.46], [-2.632, 10.362, -18.45], [-0.426, 1.068, -18.441], [-0.05, 5.126, -16.424], [0.68, 7.738, -16.397], [-5.173, 4.12, -16.399], [-0.815, 2.582, -16.404], [-2.633, 4.632, -16.399], [1.739, 3.101, -16.356], [-7.006, 6.209, -16.35], [-3.722, 9.304, -16.37], [-4.48, 6.718, -16.349], [2.438, 5.7, -16.364], [-1.896, 7.244, -16.285], [-1.402, 5.587, -14.491], [-2.263, 8.745, -14.446], [-5.94, 7.282, -14.306], [-1.951, 1.657, -14.328], [-4.08, 5.112, -14.258], [-4.275, 10.812, -14.227], [0.066, 4.232, -12.068], [-1.894, 2.865, -12.014], [-6.049, 8.49, -11.962], [-3.941, 4.282, -11.978], [-4.109, 10.007, -11.924], [-2.031, 8.738, -11.847], [-1.963, 7.087, -10.061], [1.951, 7.098, -10.024], [-6.0, 7.047, -10.0], [0.023, 5.559, -10.08], [-3.969, 5.703, -9.986], [-4.062, 11.41, -9.929], [-1.989, 8.49, -8.031], [-6.018, 8.503, -8.017], [-2.005, 2.833, -8.018], [-4.0, 4.257, -8.009], [-0.005, 4.248, -8.001], [-4.003, 9.906, -8.001], [-2.004, 7.084, -6.011], [-6.011, 7.084, -6.011], [-2.004, 1.417, -6.011], [-4.007, 5.667, -6.011], [-8.014, 5.667, -6.011], [0.0, 5.667, -6.011], [-4.007, 4.25, -4.007], [-4.007, 9.918, -4.007], [0.0, 4.25, -4.007], [-2.004, 8.501, -4.007], [-6.011, 8.501, -4.007], [-2.004, 2.834, -4.007], [-2.004, 7.084, -2.004], [-6.011, 7.084, -2.004], [-2.004, 1.417, -2.004], [-4.007, 5.667, -2.004], [-8.014, 5.667, -2.004], [0.0, 5.667, -2.004], [-4.007, 4.25, 0.0], [-4.007, 9.918, 0.0], [0.0, 4.25, 0.0], [-2.004, 8.501, 0.0], [-6.011, 8.501, 0.0], [-2.004, 2.834, 0.0], [-2.004, 7.084, 2.004], [-6.011, 7.084, 2.004], [-2.004, 1.417, 2.004], [-4.007, 5.667, 2.004], [-8.014, 5.667, 2.004], [0.0, 5.667, 2.004], [-4.007, 4.25, 4.007], [-4.007, 9.918, 4.007], [0.0, 4.25, 4.007], [-2.004, 8.501, 4.007], [-6.011, 8.501, 4.007], [-2.004, 2.834, 4.007], [-2.004, 7.084, 6.011], [-6.011, 7.084, 6.011], [-2.004, 1.417, 6.011], [-4.007, 5.667, 6.011], [-8.014, 5.667, 6.011], [0.0, 5.667, 6.011], [-4.01, 4.225, 7.973], [0.004, 4.244, 8.002], [-4.003, 9.944, 8.042], [-6.003, 8.515, 8.015], [-2.014, 8.5, 8.014], [-1.997, 2.814, 8.033], [-4.09, 5.64, 9.957], [0.028, 5.683, 9.982], [-2.014, 6.997, 9.952], [-3.954, 11.348, 10.08], [-6.019, 7.151, 10.051], [2.022, 7.087, 10.076], [-2.146, 3.158, 11.785], [-1.875, 8.453, 11.861], [0.007, 4.279, 11.992], [-4.146, 4.431, 12.0], [-3.887, 9.824, 12.018], [-5.971, 8.521, 12.113], [-2.951, 10.341, 14.25], [-0.307, 5.094, 14.27], [-6.139, 7.332, 14.329], [-2.082, 7.274, 14.325], [-2.497, 3.213, 14.468], [2.357, 5.679, 14.479], [-2.089, 1.646, 16.27], [-2.44, 8.819, 16.308], [-5.719, 5.74, 16.377], [-0.642, 6.758, 16.362], [1.189, 4.687, 16.407], [-5.007, 8.282, 16.409], [0.496, 2.131, 16.397], [-3.18, 6.247, 16.382], [-3.898, 3.692, 16.419], [-1.36, 4.17, 16.438], [-4.258, 10.857, 16.413], [0.475, 7.811, 18.452], [-4.612, 6.786, 18.461], [1.563, 3.182, 18.466], [-7.177, 6.277, 18.457], [-5.373, 4.212, 18.442], [-2.073, 7.301, 18.482], [-2.82, 4.745, 18.474], [-0.984, 2.642, 18.462], [-3.887, 9.352, 18.463], [-0.245, 5.258, 18.468], [2.308, 5.744, 18.518], [-3.172, 6.256, 20.617], [-3.894, 3.678, 20.615], [-0.621, 6.767, 20.634], [-4.986, 8.309, 20.64], [-5.715, 5.734, 20.608], [-2.437, 8.833, 20.606], [1.2, 4.701, 20.624], [0.472, 2.139, 20.633], [-4.256, 10.884, 20.615], [-1.338, 4.188, 20.61], [-2.076, 1.617, 20.608], [-2.064, 7.314, 22.777], [-2.791, 4.729, 22.771], [0.488, 7.824, 22.761], [-3.888, 9.37, 22.78], [-4.618, 6.799, 22.773], [-5.344, 4.228, 22.755], [2.312, 5.77, 22.771], [1.578, 3.187, 22.782], [-7.162, 6.277, 22.761], [-0.244, 5.247, 22.76], [-0.978, 2.682, 22.771], [-3.173, 6.26, 24.906], [-3.892, 3.674, 24.909], [-0.617, 6.765, 24.899], [-4.981, 8.314, 24.936], [-5.722, 5.736, 24.929], [-2.441, 8.831, 24.911], [1.2, 4.71, 24.925], [0.476, 2.134, 24.934], [-4.264, 10.888, 24.899], [-1.343, 4.185, 24.936], [-2.071, 1.616, 24.918]]}}, {"contact_face": "(0001)", "contact_strains_percent": [-1.2, -3.2], "area_angstrom2": 90.8, "formula": "Ru120Se61Zn59", "electron_barrier_eV": 1.05, "hole_barrier_eV": 1.24, "interface_energy_J_per_m2": 1.81, "rough_electron_barriers_at_the_semiconductors_upper_and_lower_faces_from_the_field_in_its_middle_eV": [1.17, 0.94], "k_mesh": [4, 2, 1], "largest_force_eV_per_angstrom": 0.091, "relaxation_settled": true, "thickest_mixed_layer_angstrom": 0.0, "contact_atoms": 120, "contact_atoms_over_3.6_angstrom_from_the_semiconductors": 90, "structure_from_the_learned_potential": {"lattice_angstrom": [[-8.015, 0.0, 0.0], [-4.007, -11.334, 0.0], [3.942, 2.144, 47.647]], "species": ["Ru", "Ru", "Ru", "Ru", "Ru", "Ru", "Ru", "Ru", "Ru", "Ru", "Ru", "Ru", "Ru", "Ru", "Ru", "Ru", "Ru", "Ru", "Ru", "Ru", "Ru", "Ru", "Ru", "Ru", "Ru", "Ru", "Ru", "Ru", "Ru", "Ru", "Se", "Se", "Se", "Se", "Zn", "Zn", "Zn", "Zn", "Zn", "Se", "Se", "Zn", "Zn", "Se", "Se", "Zn", "Se", "Se", "Se", "Se", "Zn", "Zn", "Zn", "Zn", "Zn", "Zn", "Zn", "Zn", "Se", "Se", "Se", "Se", "Se", "Se", "Se", "Se", "Zn", "Zn", "Zn", "Zn", "Se", "Se", "Se", "Se", "Zn", "Zn", "Zn", "Zn", "Se", "Se", "Se", "Se", "Zn", "Zn", "Zn", "Zn", "Se", "Se", "Se", "Se", "Zn", "Zn", "Zn", "Zn", "Se", "Se", "Se", "Se", "Zn", "Zn", "Zn", "Zn", "Se", "Se", "Se", "Se", "Zn", "Zn", "Zn", "Zn", "Se", "Se", "Se", "Se", "Zn", "Zn", "Zn", "Zn", "Se", "Se", "Se", "Se", "Zn", "Zn", "Zn", "Zn", "Zn", "Zn", "Se", "Zn", "Se", "Zn", "Se", "Se", "Zn", "Zn", "Se", "Se", "Zn", "Se", "Se", "Zn", "Zn", "Zn", "Zn", "Se", "Se", "Se", "Se", "Se", "Ru", "Ru", "Ru", "Ru", "Ru", "Ru", "Ru", "Ru", "Ru", "Ru", "Ru", "Ru", "Ru", "Ru", "Ru", "Ru", "Ru", "Ru", "Ru", "Ru", "Ru", "Ru", "Ru", "Ru", "Ru", "Ru", "Ru", "Ru", "Ru", "Ru", "Ru", "Ru", "Ru", "Ru", "Ru", "Ru", "Ru", "Ru", "Ru", "Ru", "Ru", "Ru", "Ru", "Ru", "Ru", "Ru", "Ru", "Ru", "Ru", "Ru", "Ru", "Ru", "Ru", "Ru", "Ru", "Ru", "Ru", "Ru", "Ru", "Ru", "Ru", "Ru", "Ru", "Ru", "Ru", "Ru", "Ru", "Ru", "Ru", "Ru", "Ru", "Ru", "Ru", "Ru", "Ru", "Ru", "Ru", "Ru", "Ru", "Ru", "Ru", "Ru", "Ru", "Ru", "Ru", "Ru", "Ru", "Ru", "Ru", "Ru"], "cartesian_positions_angstrom": [[-6.014, -7.514, -18.414], [-8.679, -7.519, -18.382], [-2.007, -0.714, -18.362], [-3.35, -7.519, -18.382], [-4.672, -5.256, -18.375], [-7.357, -5.256, -18.375], [-4.683, -9.772, -18.348], [-7.346, -9.772, -18.348], [-6.014, -2.985, -18.339], [-3.343, -2.973, -18.329], [-8.686, -2.973, -18.328], [-7.338, -0.719, -18.318], [-4.691, -0.719, -18.317], [-2.008, -5.246, -18.328], [-10.022, -9.791, -18.311], [-6.012, -4.561, -16.293], [-4.685, -6.783, -16.303], [-7.337, -6.784, -16.304], [-2.003, -2.242, -16.258], [-10.019, -6.783, -16.282], [-0.703, 0.038, -16.264], [-3.306, 0.037, -16.263], [-8.689, -9.014, -16.258], [-3.334, -9.013, -16.258], [-8.68, -4.522, -16.251], [-3.344, -4.52, -16.25], [-4.67, -2.258, -16.212], [-7.352, -2.258, -16.211], [-6.011, -9.012, -16.218], [-6.011, 0.029, -16.151], [-6.01, -3.189, -14.301], [-6.011, -10.49, -14.252], [-10.017, -9.663, -14.218], [-2.004, -3.758, -14.201], [-3.392, -6.207, -14.158], [-8.633, -6.21, -14.158], [-7.686, -0.706, -14.096], [-4.343, -0.706, -14.096], [-6.007, -7.423, -14.054], [-7.919, -7.15, -12.095], [-4.098, -7.152, -12.094], [-10.016, -8.424, -11.923], [-2.001, -2.722, -11.886], [-7.998, -1.364, -11.829], [-4.019, -1.362, -11.829], [-6.008, -2.741, -11.751], [-6.01, -9.741, -10.151], [-2.003, -4.299, -10.052], [-10.017, -9.892, -9.996], [-6.01, -4.331, -9.99], [-4.001, -5.735, -10.063], [-8.017, -5.734, -10.063], [-0.109, 0.183, -9.863], [-3.896, 0.183, -9.863], [-6.01, -8.552, -8.057], [-2.002, -2.852, -8.014], [-6.008, -2.832, -7.999], [-10.017, -8.464, -7.989], [-8.004, -7.079, -8.022], [-4.017, -7.08, -8.022], [-8.018, -1.426, -8.014], [-4.002, -1.426, -8.014], [-10.018, -9.918, -6.011], [-6.011, -9.918, -6.011], [-6.011, -4.25, -6.011], [-2.004, -4.25, -6.011], [-8.014, -5.667, -6.011], [-4.007, -5.667, -6.011], [-4.007, 0.0, -6.011], [0.0, 0.0, -6.011], [-8.014, -7.084, -4.007], [-4.007, -7.084, -4.007], [-4.007, -1.417, -4.007], [-8.014, -1.417, -4.007], [-6.011, -2.834, -4.007], [-2.004, -2.834, -4.007], [-6.011, -8.501, -4.007], [-10.018, -8.501, -4.007], [-6.011, -4.25, -2.004], [-2.004, -4.25, -2.004], [-6.011, -9.918, -2.004], [-10.018, -9.918, -2.004], [-4.007, 0.0, -2.004], [0.0, 0.0, -2.004], [-4.007, -5.667, -2.004], [-8.014, -5.667, -2.004], [-4.007, -1.417, 0.0], [-8.014, -1.417, 0.0], [-4.007, -7.084, 0.0], [-8.014, -7.084, 0.0], [-6.011, -8.501, 0.0], [-10.018, -8.501, 0.0], [-2.004, -2.834, 0.0], [-6.011, -2.834, 0.0], [-6.011, -9.918, 2.004], [-10.018, -9.918, 2.004], [-2.004, -4.25, 2.004], [-6.011, -4.25, 2.004], [-4.007, -5.667, 2.004], [-8.014, -5.667, 2.004], [0.0, 0.0, 2.004], [-4.007, 0.0, 2.004], [-4.007, -7.084, 4.007], [-8.014, -7.084, 4.007], [-8.014, -1.417, 4.007], [-4.007, -1.417, 4.007], [-2.004, -2.834, 4.007], [-6.011, -2.834, 4.007], [-10.018, -8.501, 4.007], [-6.011, -8.501, 4.007], [-2.004, -4.25, 6.011], [-6.011, -4.25, 6.011], [-10.018, -9.918, 6.011], [-6.011, -9.918, 6.011], [0.0, 0.0, 6.011], [-4.007, 0.0, 6.011], [-8.014, -5.667, 6.011], [-4.007, -5.667, 6.011], [-8.015, -7.125, 7.997], [-4.011, -7.122, 7.997], [-8.003, -1.382, 8.036], [-4.012, -1.375, 8.042], [-2.001, -2.776, 7.972], [-6.01, -8.528, 8.018], [-10.021, -8.541, 8.037], [-6.005, -2.848, 8.045], [-7.874, -5.491, 9.807], [-4.14, -5.5, 9.82], [-2.002, -4.313, 9.891], [-8.044, -0.079, 10.147], [-6.001, -9.934, 10.065], [-3.979, -0.06, 10.155], [-10.025, -9.972, 10.075], [-6.009, -4.076, 10.112], [-2.028, -2.646, 11.603], [-10.011, -8.268, 11.746], [-7.962, -6.976, 11.861], [-4.01, -6.917, 11.895], [-5.968, -8.376, 11.894], [-4.115, -1.621, 12.004], [-7.978, -1.594, 12.036], [-3.753, -6.102, 14.159], [-0.752, -0.912, 14.185], [-3.398, -1.015, 14.192], [-7.773, -6.576, 14.206], [-2.097, -3.886, 14.343], [-6.06, -9.18, 14.359], [-6.062, -4.476, 14.412], [-10.075, -8.335, 14.403], [-6.071, -0.246, 14.488], [-10.085, -9.895, 16.256], [-6.08, -7.626, 16.337], [-3.398, -3.076, 16.349], [-8.762, -3.084, 16.36], [-4.762, -5.353, 16.364], [-7.408, -5.336, 16.369], [-2.073, -0.825, 16.378], [-2.075, -5.362, 16.36], [-4.762, -9.91, 16.368], [-3.41, -7.622, 16.363], [-7.395, -9.913, 16.366], [-8.762, -7.626, 16.372], [-7.427, -0.853, 16.416], [-4.732, -0.848, 16.423], [-6.08, -3.082, 16.44], [-2.075, -2.357, 18.437], [-6.081, -9.145, 18.426], [-3.407, -4.623, 18.44], [-8.756, -4.622, 18.452], [-8.759, -9.168, 18.448], [-3.401, -9.166, 18.448], [-7.41, -6.881, 18.461], [-4.752, -6.883, 18.463], [-10.092, -6.899, 18.467], [-0.733, -0.083, 18.498], [-6.082, -4.608, 18.5], [-3.411, -0.082, 18.498], [-7.425, -2.351, 18.506], [-4.739, -2.351, 18.51], [-6.082, -0.086, 18.522], [-8.749, -7.636, 20.641], [-3.415, -7.637, 20.643], [-10.088, -9.895, 20.648], [-6.082, -7.635, 20.649], [-4.749, -9.892, 20.647], [-7.421, -0.831, 20.667], [-7.413, -9.892, 20.648], [-2.074, -0.837, 20.653], [-8.761, -3.102, 20.655], [-4.742, -0.83, 20.666], [-3.402, -3.103, 20.653], [-2.075, -5.371, 20.64], [-6.082, -3.101, 20.674], [-4.742, -5.366, 20.645], [-7.422, -5.366, 20.646], [-8.751, -9.157, 22.804], [-3.41, -9.158, 22.804], [-6.08, -0.086, 22.815], [-6.08, -9.156, 22.804], [-0.74, -0.086, 22.808], [-7.419, -2.356, 22.81], [-3.407, -0.086, 22.808], [-2.074, -2.355, 22.806], [-8.753, -4.624, 22.8], [-4.742, -2.356, 22.809], [-3.408, -4.624, 22.8], [-10.088, -6.894, 22.794], [-6.08, -4.625, 22.804], [-4.745, -6.891, 22.799], [-7.417, -6.891, 22.799], [-8.75, -7.636, 24.961], [-3.41, -7.636, 24.961], [-10.088, -9.899, 24.97], [-6.08, -7.637, 24.962], [-4.746, -9.902, 24.97], [-7.418, -0.832, 24.968], [-7.415, -9.902, 24.97], [-2.073, -0.832, 24.969], [-8.752, -3.1, 24.961], [-4.743, -0.832, 24.968], [-3.409, -3.1, 24.961], [-2.073, -5.372, 24.95], [-6.08, -3.1, 24.963], [-4.746, -5.372, 24.958], [-7.414, -5.372, 24.958], [-8.743, -9.16, 27.122], [-3.415, -9.16, 27.122], [-6.079, -0.091, 27.119], [-6.08, -9.157, 27.124], [-0.736, -0.091, 27.131], [-7.411, -2.353, 27.114], [-3.408, -0.091, 27.132], [-2.072, -2.353, 27.112], [-8.747, -4.626, 27.094], [-4.748, -2.353, 27.114], [-3.412, -4.626, 27.094], [-10.087, -6.898, 27.111], [-6.08, -4.62, 27.109], [-4.749, -6.898, 27.119], [-7.41, -6.898, 27.119]]}, "structure_relaxed_in_r2scan": {"lattice_angstrom": [[-8.015, 0.0, 0.0], [-4.007, -11.334, 0.0], [3.939, 2.146, 47.644]], "species": ["Ru", "Ru", "Ru", "Ru", "Ru", "Ru", "Ru", "Ru", "Ru", "Ru", "Ru", "Ru", "Ru", "Ru", "Ru", "Ru", "Ru", "Ru", "Ru", "Ru", "Ru", "Ru", "Ru", "Ru", "Ru", "Ru", "Ru", "Ru", "Ru", "Ru", "Se", "Se", "Se", "Se", "Zn", "Zn", "Zn", "Zn", "Zn", "Se", "Se", "Zn", "Zn", "Se", "Se", "Zn", "Se", "Se", "Se", "Se", "Zn", "Zn", "Zn", "Zn", "Zn", "Zn", "Zn", "Zn", "Se", "Se", "Se", "Se", "Se", "Se", "Se", "Se", "Zn", "Zn", "Zn", "Zn", "Se", "Se", "Se", "Se", "Zn", "Zn", "Zn", "Zn", "Se", "Se", "Se", "Se", "Zn", "Zn", "Zn", "Zn", "Se", "Se", "Se", "Se", "Zn", "Zn", "Zn", "Zn", "Se", "Se", "Se", "Se", "Zn", "Zn", "Zn", "Zn", "Se", "Se", "Se", "Se", "Zn", "Zn", "Zn", "Zn", "Se", "Se", "Se", "Se", "Zn", "Zn", "Zn", "Zn", "Se", "Se", "Se", "Se", "Zn", "Zn", "Zn", "Zn", "Zn", "Zn", "Se", "Zn", "Se", "Zn", "Se", "Se", "Zn", "Zn", "Se", "Se", "Zn", "Se", "Se", "Zn", "Zn", "Zn", "Zn", "Se", "Se", "Se", "Se", "Se", "Ru", "Ru", "Ru", "Ru", "Ru", "Ru", "Ru", "Ru", "Ru", "Ru", "Ru", "Ru", "Ru", "Ru", "Ru", "Ru", "Ru", "Ru", "Ru", "Ru", "Ru", "Ru", "Ru", "Ru", "Ru", "Ru", "Ru", "Ru", "Ru", "Ru", "Ru", "Ru", "Ru", "Ru", "Ru", "Ru", "Ru", "Ru", "Ru", "Ru", "Ru", "Ru", "Ru", "Ru", "Ru", "Ru", "Ru", "Ru", "Ru", "Ru", "Ru", "Ru", "Ru", "Ru", "Ru", "Ru", "Ru", "Ru", "Ru", "Ru", "Ru", "Ru", "Ru", "Ru", "Ru", "Ru", "Ru", "Ru", "Ru", "Ru", "Ru", "Ru", "Ru", "Ru", "Ru", "Ru", "Ru", "Ru", "Ru", "Ru", "Ru", "Ru", "Ru", "Ru", "Ru", "Ru", "Ru", "Ru", "Ru", "Ru"], "cartesian_positions_angstrom": [[-6.012, -7.51, -18.402], [-8.674, -7.528, -18.37], [-2.007, -0.727, -18.36], [-3.346, -7.525, -18.372], [-4.669, -5.262, -18.369], [-7.351, -5.265, -18.37], [-4.665, -9.784, -18.367], [-7.352, -9.786, -18.37], [-6.01, -2.997, -18.359], [-3.344, -2.974, -18.328], [-8.676, -2.974, -18.327], [-7.338, -0.729, -18.318], [-4.692, -0.728, -18.322], [-2.007, -5.257, -18.352], [-10.018, -9.794, -18.342], [-6.011, -4.541, -16.297], [-4.698, -6.778, -16.293], [-7.329, -6.774, -16.292], [-2.009, -2.256, -16.246], [-10.019, -6.788, -16.288], [-0.711, 0.044, -16.284], [-3.307, 0.045, -16.285], [-8.698, -9.026, -16.258], [-3.33, -9.022, -16.259], [-8.693, -4.518, -16.271], [-3.332, -4.52, -16.27], [-4.682, -2.253, -16.211], [-7.343, -2.255, -16.212], [-6.014, -9.024, -16.283], [-6.016, 0.04, -16.169], [-6.01, -3.21, -14.29], [-6.016, -10.459, -14.278], [-10.017, -9.666, -14.21], [-2.001, -3.748, -14.205], [-3.376, -6.242, -14.17], [-8.651, -6.242, -14.168], [-7.709, -0.742, -14.116], [-4.316, -0.741, -14.113], [-6.009, -7.398, -14.065], [-7.924, -7.154, -12.088], [-4.098, -7.152, -12.087], [-10.019, -8.41, -11.891], [-2.002, -2.724, -11.874], [-8.003, -1.351, -11.831], [-4.016, -1.353, -11.83], [-6.01, -2.717, -11.722], [-6.01, -9.745, -10.139], [-2.003, -4.299, -10.039], [-10.018, -9.899, -9.981], [-6.01, -4.331, -9.982], [-4.0, -5.736, -10.071], [-8.02, -5.736, -10.072], [-0.11, 0.184, -9.86], [-3.897, 0.183, -9.86], [-6.01, -8.549, -8.059], [-2.003, -2.849, -8.013], [-6.01, -2.831, -8.0], [-10.018, -8.461, -7.988], [-8.004, -7.079, -8.018], [-4.017, -7.079, -8.018], [-8.018, -1.425, -8.01], [-4.002, -1.425, -8.01], [-10.018, -9.918, -6.011], [-6.011, -9.918, -6.011], [-6.011, -4.25, -6.011], [-2.004, -4.25, -6.011], [-8.014, -5.667, -6.011], [-4.007, -5.667, -6.011], [-4.007, 0.0, -6.011], [0.0, 0.0, -6.011], [-8.014, -7.084, -4.007], [-4.007, -7.084, -4.007], [-4.007, -1.417, -4.007], [-8.014, -1.417, -4.007], [-6.011, -2.834, -4.007], [-2.004, -2.834, -4.007], [-6.011, -8.501, -4.007], [-10.018, -8.501, -4.007], [-6.011, -4.25, -2.004], [-2.004, -4.25, -2.004], [-6.011, -9.918, -2.004], [-10.018, -9.918, -2.004], [-4.007, 0.0, -2.004], [0.0, 0.0, -2.004], [-4.007, -5.667, -2.004], [-8.014, -5.667, -2.004], [-4.007, -1.417, 0.0], [-8.014, -1.417, 0.0], [-4.007, -7.084, 0.0], [-8.014, -7.084, 0.0], [-6.011, -8.501, 0.0], [-10.018, -8.501, 0.0], [-2.004, -2.834, 0.0], [-6.011, -2.834, 0.0], [-6.011, -9.918, 2.004], [-10.018, -9.918, 2.004], [-2.004, -4.25, 2.004], [-6.011, -4.25, 2.004], [-4.007, -5.667, 2.004], [-8.014, -5.667, 2.004], [0.0, 0.0, 2.004], [-4.007, 0.0, 2.004], [-4.007, -7.084, 4.007], [-8.014, -7.084, 4.007], [-8.014, -1.417, 4.007], [-4.007, -1.417, 4.007], [-2.004, -2.834, 4.007], [-6.011, -2.834, 4.007], [-10.018, -8.501, 4.007], [-6.011, -8.501, 4.007], [-2.004, -4.25, 6.011], [-6.011, -4.25, 6.011], [-10.018, -9.918, 6.011], [-6.011, -9.918, 6.011], [0.0, 0.0, 6.011], [-4.007, 0.0, 6.011], [-8.014, -5.667, 6.011], [-4.007, -5.667, 6.011], [-8.013, -7.118, 7.999], [-4.012, -7.118, 7.996], [-8.002, -1.378, 8.033], [-4.012, -1.369, 8.038], [-2.002, -2.766, 7.962], [-6.011, -8.523, 8.014], [-10.021, -8.534, 8.032], [-6.004, -2.842, 8.045], [-7.867, -5.484, 9.811], [-4.146, -5.498, 9.819], [-2.002, -4.317, 9.864], [-8.041, -0.075, 10.149], [-5.998, -9.934, 10.055], [-3.98, -0.05, 10.153], [-10.024, -9.968, 10.066], [-6.005, -4.066, 10.106], [-2.033, -2.602, 11.515], [-10.013, -8.228, 11.694], [-7.958, -6.964, 11.865], [-4.014, -6.903, 11.902], [-5.967, -8.372, 11.878], [-4.116, -1.614, 11.999], [-7.971, -1.615, 12.02], [-3.764, -6.135, 14.187], [-0.754, -1.015, 14.188], [-3.382, -1.052, 14.193], [-7.791, -6.585, 14.217], [-2.084, -3.9, 14.355], [-6.057, -9.167, 14.348], [-6.067, -4.467, 14.404], [-10.064, -8.333, 14.427], [-6.077, -0.252, 14.489], [-10.088, -9.892, 16.297], [-6.084, -7.644, 16.349], [-3.388, -3.089, 16.38], [-8.772, -3.095, 16.383], [-4.766, -5.361, 16.374], [-7.401, -5.35, 16.375], [-2.073, -0.821, 16.382], [-2.075, -5.348, 16.381], [-4.772, -9.896, 16.382], [-3.398, -7.623, 16.403], [-7.387, -9.899, 16.373], [-8.77, -7.627, 16.404], [-7.426, -0.847, 16.42], [-4.729, -0.853, 16.42], [-6.083, -3.094, 16.425], [-2.073, -2.341, 18.474], [-6.084, -9.142, 18.47], [-3.415, -4.619, 18.454], [-8.758, -4.62, 18.46], [-8.755, -9.158, 18.464], [-3.41, -9.159, 18.461], [-7.41, -6.874, 18.47], [-4.756, -6.878, 18.465], [-10.093, -6.884, 18.495], [-0.736, -0.078, 18.482], [-6.085, -4.596, 18.508], [-3.416, -0.075, 18.479], [-7.424, -2.346, 18.501], [-4.746, -2.345, 18.504], [-6.082, -0.089, 18.53], [-8.746, -7.643, 20.627], [-3.413, -7.641, 20.629], [-10.087, -9.901, 20.632], [-6.082, -7.644, 20.636], [-4.745, -9.907, 20.643], [-7.42, -0.839, 20.644], [-7.412, -9.908, 20.644], [-2.072, -0.839, 20.626], [-8.753, -3.108, 20.64], [-4.737, -0.84, 20.642], [-3.406, -3.106, 20.638], [-2.074, -5.37, 20.626], [-6.084, -3.11, 20.662], [-4.737, -5.378, 20.628], [-7.42, -5.379, 20.632], [-8.754, -9.15, 22.81], [-3.41, -9.149, 22.812], [-6.083, -0.083, 22.828], [-6.08, -9.151, 22.816], [-0.743, -0.083, 22.81], [-7.422, -2.345, 22.81], [-3.411, -0.082, 22.811], [-2.076, -2.346, 22.817], [-8.755, -4.615, 22.81], [-4.744, -2.346, 22.807], [-3.41, -4.617, 22.809], [-10.089, -6.888, 22.809], [-6.082, -4.617, 22.821], [-4.751, -6.888, 22.8], [-7.417, -6.887, 22.802], [-8.755, -7.639, 24.952], [-3.407, -7.64, 24.953], [-10.089, -9.907, 24.95], [-6.083, -7.643, 24.951], [-4.746, -9.906, 24.964], [-7.415, -0.836, 24.956], [-7.419, -9.906, 24.969], [-2.076, -0.838, 24.955], [-8.75, -3.111, 24.955], [-4.75, -0.839, 24.958], [-3.412, -3.11, 24.958], [-2.074, -5.375, 24.95], [-6.08, -3.11, 24.953], [-4.746, -5.378, 24.95], [-7.414, -5.377, 24.952], [-8.751, -9.154, 27.138], [-3.42, -9.155, 27.137], [-6.084, -0.089, 27.16], [-6.083, -9.154, 27.126], [-0.739, -0.078, 27.142], [-7.419, -2.344, 27.124], [-3.417, -0.078, 27.143], [-2.075, -2.347, 27.122], [-8.75, -4.613, 27.126], [-4.749, -2.344, 27.131], [-3.418, -4.614, 27.128], [-10.091, -6.886, 27.134], [-6.083, -4.611, 27.132], [-4.755, -6.887, 27.129], [-7.415, -6.888, 27.13]]}}, {"contact_face": "(0001)", "contact_strains_percent": [2.1, -4.2], "area_angstrom2": 68.1, "formula": "Ru88Se44Zn40", "electron_barrier_eV": 0.34, "hole_barrier_eV": 1.95, "interface_energy_J_per_m2": 1.85, "rough_electron_barriers_at_the_semiconductors_upper_and_lower_faces_from_the_field_in_its_middle_eV": [0.27, 0.41], "k_mesh": [4, 4, 1], "largest_force_eV_per_angstrom": 0.114, "relaxation_settled": true, "thickest_mixed_layer_angstrom": 0.0, "contact_atoms": 88, "contact_atoms_over_3.6_angstrom_from_the_semiconductors": 66, "structure_from_the_learned_potential": {"lattice_angstrom": [[4.007, 5.667, 0.0], [-8.015, 5.667, 0.0], [2.755, -1.049, 45.808]], "species": ["Ru", "Ru", "Ru", "Ru", "Ru", "Ru", "Ru", "Ru", "Ru", "Ru", "Ru", "Ru", "Ru", "Ru", "Ru", "Ru", "Ru", "Ru", "Ru", "Ru", "Ru", "Ru", "Se", "Se", "Se", "Se", "Zn", "Zn", "Se", "Zn", "Se", "Se", "Zn", "Zn", "Zn", "Zn", "Zn", "Se", "Se", "Se", "Se", "Se", "Se", "Zn", "Zn", "Zn", "Se", "Se", "Se", "Zn", "Zn", "Zn", "Se", "Se", "Se", "Zn", "Zn", "Zn", "Se", "Se", "Se", "Zn", "Zn", "Zn", "Se", "Se", "Se", "Zn", "Zn", "Zn", "Se", "Se", "Se", "Zn", "Zn", "Zn", "Se", "Se", "Se", "Zn", "Zn", "Zn", "Se", "Se", "Se", "Zn", "Zn", "Zn", "Zn", "Zn", "Zn", "Se", "Se", "Se", "Zn", "Zn", "Se", "Se", "Se", "Zn", "Zn", "Zn", "Se", "Se", "Se", "Se", "Ru", "Ru", "Ru", "Ru", "Ru", "Ru", "Ru", "Ru", "Ru", "Ru", "Ru", "Ru", "Ru", "Ru", "Ru", "Ru", "Ru", "Ru", "Ru", "Ru", "Ru", "Ru", "Ru", "Ru", "Ru", "Ru", "Ru", "Ru", "Ru", "Ru", "Ru", "Ru", "Ru", "Ru", "Ru", "Ru", "Ru", "Ru", "Ru", "Ru", "Ru", "Ru", "Ru", "Ru", "Ru", "Ru", "Ru", "Ru", "Ru", "Ru", "Ru", "Ru", "Ru", "Ru", "Ru", "Ru", "Ru", "Ru", "Ru", "Ru", "Ru", "Ru", "Ru", "Ru", "Ru", "Ru"], "cartesian_positions_angstrom": [[-1.839, 6.79, -16.445], [0.37, 8.338, -16.428], [-2.216, 9.365, -16.436], [-6.587, 6.28, -16.418], [-4.391, 7.824, -16.419], [-4.017, 5.221, -16.416], [-1.089, 1.625, -16.4], [-4.75, 10.404, -16.386], [0.734, 5.735, -16.378], [1.107, 3.203, -16.374], [-1.491, 4.216, -16.384], [-3.373, 6.66, -14.376], [-5.935, 7.658, -14.365], [-1.211, 8.167, -14.362], [1.357, 7.138, -14.343], [-5.579, 5.113, -14.357], [-0.829, 5.601, -14.342], [-0.446, 3.038, -14.332], [-3.728, 9.194, -14.3], [-0.059, 0.469, -14.267], [-3.051, 4.064, -14.191], [1.711, 4.549, -14.052], [0.264, 8.137, -12.432], [-4.127, 5.458, -12.406], [-4.482, 10.343, -12.296], [-0.043, 4.457, -12.27], [-2.632, 7.965, -12.218], [-1.063, 1.832, -12.182], [-6.076, 7.225, -10.152], [0.009, 5.714, -10.048], [-2.032, 7.143, -9.993], [2.101, 7.024, -9.937], [-4.118, 5.893, -9.815], [-3.88, 11.374, -9.801], [-6.06, 8.436, -8.05], [-1.967, 2.868, -7.984], [-1.99, 8.524, -7.963], [0.005, 4.286, -8.057], [-4.0, 4.249, -8.049], [-4.022, 9.841, -7.978], [-2.004, 7.084, -6.011], [-6.011, 7.084, -6.011], [-2.004, 1.417, -6.011], [-4.007, 5.667, -6.011], [-8.014, 5.667, -6.011], [0.0, 5.667, -6.011], [-4.007, 4.25, -4.007], [-4.007, 9.918, -4.007], [0.0, 4.25, -4.007], [-2.004, 8.501, -4.007], [-6.011, 8.501, -4.007], [-2.004, 2.834, -4.007], [-2.004, 7.084, -2.004], [-6.011, 7.084, -2.004], [-2.004, 1.417, -2.004], [-4.007, 5.667, -2.004], [-8.014, 5.667, -2.004], [0.0, 5.667, -2.004], [-4.007, 4.25, 0.0], [-4.007, 9.918, 0.0], [0.0, 4.25, 0.0], [-2.004, 8.501, 0.0], [-6.011, 8.501, 0.0], [-2.004, 2.834, 0.0], [-2.004, 7.084, 2.004], [-6.011, 7.084, 2.004], [-2.004, 1.417, 2.004], [-4.007, 5.667, 2.004], [-8.014, 5.667, 2.004], [0.0, 5.667, 2.004], [-4.007, 4.25, 4.007], [-4.007, 9.918, 4.007], [0.0, 4.25, 4.007], [-2.004, 8.501, 4.007], [-6.011, 8.501, 4.007], [-2.004, 2.834, 4.007], [-2.004, 7.084, 6.011], [-6.011, 7.084, 6.011], [-2.004, 1.417, 6.011], [-4.007, 5.667, 6.011], [-8.014, 5.667, 6.011], [0.0, 5.667, 6.011], [-4.014, 4.216, 7.969], [-0.002, 4.244, 8.037], [-3.993, 9.93, 8.05], [-6.002, 8.513, 8.004], [-2.002, 2.816, 7.995], [-2.007, 8.475, 8.013], [-4.073, 5.638, 9.926], [0.002, 5.672, 10.021], [-3.94, 11.369, 10.034], [-2.027, 7.009, 10.018], [-5.991, 7.149, 10.07], [2.015, 7.045, 10.03], [-2.131, 3.164, 11.62], [-1.971, 8.53, 11.882], [-4.124, 4.37, 11.956], [0.009, 4.199, 12.062], [-3.921, 9.96, 12.062], [-5.919, 8.538, 12.09], [-3.15, 10.538, 14.364], [-0.042, 4.68, 14.433], [-2.344, 7.828, 14.492], [-5.941, 7.631, 14.513], [2.382, 6.068, 14.562], [-2.82, 3.973, 14.711], [-4.167, 7.776, 16.253], [-2.004, 9.336, 16.485], [1.236, 3.156, 16.514], [-4.619, 10.403, 16.509], [-6.387, 6.228, 16.514], [0.914, 5.747, 16.557], [-3.849, 5.213, 16.564], [-1.274, 4.184, 16.582], [-1.635, 6.761, 16.576], [-0.951, 1.618, 16.607], [0.53, 8.288, 16.618], [-3.566, 9.167, 18.54], [0.088, 0.424, 18.598], [-3.219, 6.631, 18.6], [-5.733, 7.65, 18.6], [-5.398, 5.074, 18.618], [1.888, 4.544, 18.628], [-1.041, 8.159, 18.637], [-2.853, 4.047, 18.662], [-0.261, 3.02, 18.666], [1.548, 7.129, 18.671], [-0.638, 5.582, 18.672], [-2.021, 9.35, 20.789], [-6.374, 6.259, 20.783], [-0.9, 1.611, 20.811], [-3.471, 2.645, 20.805], [-4.192, 7.804, 20.771], [1.292, 3.157, 20.802], [-1.282, 4.188, 20.812], [-3.83, 5.229, 20.797], [-4.541, 10.369, 20.776], [0.917, 5.734, 20.812], [-1.655, 6.769, 20.8], [-1.017, 8.164, 22.934], [-5.385, 5.072, 22.933], [0.091, 0.43, 22.936], [1.544, 7.134, 22.944], [-3.202, 6.62, 22.937], [-5.739, 7.644, 22.939], [-0.273, 3.011, 22.944], [-2.835, 4.042, 22.942], [-3.563, 9.192, 22.932], [1.916, 4.554, 22.939], [-0.646, 5.589, 22.943], [-2.005, 9.346, 25.085], [-6.371, 6.255, 25.095], [-0.9, 1.614, 25.087], [-3.462, 2.646, 25.09], [-4.188, 7.803, 25.092], [1.287, 3.161, 25.094], [-1.272, 4.19, 25.086], [-3.826, 5.223, 25.086], [-4.544, 10.375, 25.092], [0.917, 5.735, 25.091], [-1.64, 6.769, 25.089], [-1.017, 8.166, 27.231], [-5.377, 5.067, 27.232], [0.087, 0.43, 27.241], [1.554, 7.135, 27.223], [-3.202, 6.621, 27.221], [-5.733, 7.649, 27.248], [-0.269, 3.01, 27.229], [-2.826, 4.047, 27.222], [-3.548, 9.194, 27.248], [1.92, 4.55, 27.234], [-0.646, 5.584, 27.227]]}, "structure_relaxed_in_r2scan": {"lattice_angstrom": [[4.007, 5.667, 0.0], [-8.015, 5.667, 0.0], [2.738, -1.04, 45.785]], "species": ["Ru", "Ru", "Ru", "Ru", "Ru", "Ru", "Ru", "Ru", "Ru", "Ru", "Ru", "Ru", "Ru", "Ru", "Ru", "Ru", "Ru", "Ru", "Ru", "Ru", "Ru", "Ru", "Se", "Se", "Se", "Se", "Zn", "Zn", "Se", "Zn", "Se", "Se", "Zn", "Zn", "Zn", "Zn", "Zn", "Se", "Se", "Se", "Se", "Se", "Se", "Zn", "Zn", "Zn", "Se", "Se", "Se", "Zn", "Zn", "Zn", "Se", "Se", "Se", "Zn", "Zn", "Zn", "Se", "Se", "Se", "Zn", "Zn", "Zn", "Se", "Se", "Se", "Zn", "Zn", "Zn", "Se", "Se", "Se", "Zn", "Zn", "Zn", "Se", "Se", "Se", "Zn", "Zn", "Zn", "Se", "Se", "Se", "Zn", "Zn", "Zn", "Zn", "Zn", "Zn", "Se", "Se", "Se", "Zn", "Zn", "Se", "Se", "Se", "Zn", "Zn", "Zn", "Se", "Se", "Se", "Se", "Ru", "Ru", "Ru", "Ru", "Ru", "Ru", "Ru", "Ru", "Ru", "Ru", "Ru", "Ru", "Ru", "Ru", "Ru", "Ru", "Ru", "Ru", "Ru", "Ru", "Ru", "Ru", "Ru", "Ru", "Ru", "Ru", "Ru", "Ru", "Ru", "Ru", "Ru", "Ru", "Ru", "Ru", "Ru", "Ru", "Ru", "Ru", "Ru", "Ru", "Ru", "Ru", "Ru", "Ru", "Ru", "Ru", "Ru", "Ru", "Ru", "Ru", "Ru", "Ru", "Ru", "Ru", "Ru", "Ru", "Ru", "Ru", "Ru", "Ru", "Ru", "Ru", "Ru", "Ru", "Ru", "Ru"], "cartesian_positions_angstrom": [[-1.828, 6.788, -16.436], [0.364, 8.339, -16.426], [-2.196, 9.376, -16.425], [-6.582, 6.292, -16.404], [-4.402, 7.819, -16.405], [-4.011, 5.226, -16.431], [-1.078, 1.617, -16.39], [-4.736, 10.399, -16.431], [0.745, 5.743, -16.386], [1.126, 3.206, -16.377], [-1.491, 4.215, -16.401], [-3.379, 6.652, -14.372], [-5.963, 7.66, -14.353], [-1.235, 8.159, -14.365], [1.37, 7.143, -14.353], [-5.584, 5.112, -14.363], [-0.834, 5.576, -14.362], [-0.446, 3.033, -14.358], [-3.731, 9.188, -14.32], [-0.072, 0.455, -14.272], [-3.053, 4.055, -14.15], [1.685, 4.556, -13.999], [0.248, 8.092, -12.436], [-4.155, 5.46, -12.405], [-4.474, 10.32, -12.272], [-0.08, 4.464, -12.255], [-2.646, 7.975, -12.242], [-1.04, 1.804, -12.202], [-6.09, 7.229, -10.138], [0.007, 5.737, -10.063], [-2.049, 7.15, -9.994], [2.101, 7.032, -9.922], [-4.13, 5.89, -9.831], [-3.891, 11.37, -9.8], [-6.073, 8.442, -8.068], [-1.966, 2.876, -8.003], [-1.991, 8.523, -7.984], [0.002, 4.302, -8.043], [-4.003, 4.257, -8.032], [-4.024, 9.843, -7.956], [-2.004, 7.084, -6.011], [-6.011, 7.084, -6.011], [-2.004, 1.417, -6.011], [-4.007, 5.667, -6.011], [-8.014, 5.667, -6.011], [0.0, 5.667, -6.011], [-4.007, 4.25, -4.007], [-4.007, 9.918, -4.007], [0.0, 4.25, -4.007], [-2.004, 8.501, -4.007], [-6.011, 8.501, -4.007], [-2.004, 2.834, -4.007], [-2.004, 7.084, -2.004], [-6.011, 7.084, -2.004], [-2.004, 1.417, -2.004], [-4.007, 5.667, -2.004], [-8.014, 5.667, -2.004], [0.0, 5.667, -2.004], [-4.007, 4.25, 0.0], [-4.007, 9.918, 0.0], [0.0, 4.25, 0.0], [-2.004, 8.501, 0.0], [-6.011, 8.501, 0.0], [-2.004, 2.834, 0.0], [-2.004, 7.084, 2.004], [-6.011, 7.084, 2.004], [-2.004, 1.417, 2.004], [-4.007, 5.667, 2.004], [-8.014, 5.667, 2.004], [0.0, 5.667, 2.004], [-4.007, 4.25, 4.007], [-4.007, 9.918, 4.007], [0.0, 4.25, 4.007], [-2.004, 8.501, 4.007], [-6.011, 8.501, 4.007], [-2.004, 2.834, 4.007], [-2.004, 7.084, 6.011], [-6.011, 7.084, 6.011], [-2.004, 1.417, 6.011], [-4.007, 5.667, 6.011], [-8.014, 5.667, 6.011], [0.0, 5.667, 6.011], [-4.016, 4.215, 7.951], [-0.005, 4.257, 8.032], [-3.995, 9.943, 8.041], [-6.005, 8.526, 8.015], [-2.001, 2.818, 8.016], [-2.015, 8.48, 8.028], [-4.092, 5.636, 9.918], [0.002, 5.672, 10.05], [-3.952, 11.374, 10.057], [-2.036, 7.006, 10.0], [-6.0, 7.158, 10.049], [2.005, 7.067, 10.039], [-2.15, 3.172, 11.687], [-2.006, 8.538, 11.869], [-4.16, 4.375, 11.924], [0.001, 4.207, 12.066], [-3.94, 9.976, 12.06], [-5.923, 8.533, 12.099], [-3.13, 10.482, 14.407], [0.047, 4.589, 14.471], [-2.307, 7.809, 14.481], [-5.942, 7.639, 14.497], [2.378, 6.08, 14.584], [-2.794, 3.978, 14.683], [-4.136, 7.782, 16.218], [-1.985, 9.324, 16.536], [1.246, 3.156, 16.517], [-4.59, 10.419, 16.532], [-6.362, 6.233, 16.517], [0.932, 5.757, 16.582], [-3.824, 5.206, 16.561], [-1.264, 4.187, 16.58], [-1.607, 6.778, 16.592], [-0.938, 1.619, 16.626], [0.558, 8.318, 16.607], [-3.583, 9.159, 18.574], [0.101, 0.412, 18.617], [-3.215, 6.618, 18.604], [-5.752, 7.65, 18.633], [-5.388, 5.079, 18.601], [1.906, 4.534, 18.627], [-1.017, 8.156, 18.655], [-2.851, 4.038, 18.667], [-0.262, 3.013, 18.661], [1.532, 7.138, 18.673], [-0.658, 5.576, 18.67], [-2.024, 9.357, 20.767], [-6.371, 6.257, 20.77], [-0.903, 1.616, 20.805], [-3.474, 2.648, 20.801], [-4.2, 7.799, 20.754], [1.286, 3.162, 20.787], [-1.279, 4.192, 20.783], [-3.831, 5.227, 20.808], [-4.543, 10.371, 20.784], [0.909, 5.734, 20.778], [-1.655, 6.781, 20.794], [-1.024, 8.162, 22.934], [-5.392, 5.074, 22.929], [0.088, 0.437, 22.934], [1.535, 7.132, 22.938], [-3.208, 6.62, 22.933], [-5.746, 7.648, 22.948], [-0.28, 3.01, 22.94], [-2.831, 4.043, 22.939], [-3.559, 9.187, 22.939], [1.9, 4.556, 22.925], [-0.646, 5.589, 22.942], [-2.001, 9.355, 25.064], [-6.368, 6.261, 25.091], [-0.904, 1.622, 25.07], [-3.458, 2.657, 25.08], [-4.19, 7.816, 25.068], [1.282, 3.169, 25.091], [-1.262, 4.195, 25.062], [-3.826, 5.226, 25.076], [-4.543, 10.382, 25.076], [0.912, 5.747, 25.084], [-1.636, 6.776, 25.088], [-1.015, 8.166, 27.241], [-5.38, 5.075, 27.228], [0.079, 0.441, 27.219], [1.541, 7.137, 27.226], [-3.215, 6.626, 27.207], [-5.738, 7.65, 27.252], [-0.274, 3.012, 27.237], [-2.83, 4.051, 27.202], [-3.546, 9.2, 27.249], [1.915, 4.551, 27.215], [-0.649, 5.588, 27.235]]}}, {"contact_face": "(10-10)", "contact_strains_percent": [3.1, -4.5], "area_angstrom2": 90.8, "formula": "Ru94Se54Zn51", "electron_barrier_eV": 0.8, "hole_barrier_eV": 1.49, "interface_energy_J_per_m2": 1.98, "rough_electron_barriers_at_the_semiconductors_upper_and_lower_faces_from_the_field_in_its_middle_eV": [0.95, 0.65], "k_mesh": [4, 2, 1], "largest_force_eV_per_angstrom": 0.106, "relaxation_settled": true, "thickest_mixed_layer_angstrom": 0.2, "contact_atoms": 94, "contact_atoms_over_3.6_angstrom_from_the_semiconductors": 61, "structure_from_the_learned_potential": {"lattice_angstrom": [[4.007, 5.667, 0.0], [-12.022, 5.667, 0.0], [5.736, -0.722, 40.46]], "species": ["Ru", "Ru", "Ru", "Ru", "Ru", "Ru", "Ru", "Ru", "Ru", "Ru", "Ru", "Ru", "Ru", "Ru", "Ru", "Ru", "Ru", "Ru", "Ru", "Ru", "Ru", "Ru", "Ru", "Ru", "Ru", "Ru", "Ru", "Ru", "Ru", "Ru", "Ru", "Ru", "Se", "Se", "Zn", "Se", "Se", "Zn", "Zn", "Se", "Se", "Se", "Se", "Zn", "Se", "Zn", "Zn", "Zn", "Zn", "Zn", "Zn", "Zn", "Se", "Se", "Se", "Se", "Se", "Se", "Se", "Se", "Zn", "Zn", "Zn", "Zn", "Se", "Se", "Se", "Se", "Zn", "Zn", "Zn", "Zn", "Se", "Se", "Se", "Se", "Zn", "Zn", "Zn", "Zn", "Se", "Se", "Se", "Se", "Zn", "Zn", "Zn", "Zn", "Se", "Se", "Se", "Se", "Zn", "Zn", "Zn", "Zn", "Se", "Se", "Se", "Se", "Zn", "Zn", "Zn", "Zn", "Se", "Se", "Se", "Se", "Zn", "Zn", "Zn", "Zn", "Se", "Se", "Se", "Se", "Zn", "Zn", "Zn", "Zn", "Zn", "Zn", "Zn", "Zn", "Se", "Se", "Se", "Se", "Se", "Zn", "Se", "Zn", "Se", "Se", "Se", "Ru", "Zn", "Ru", "Ru", "Zn", "Ru", "Ru", "Ru", "Ru", "Ru", "Ru", "Ru", "Ru", "Ru", "Ru", "Ru", "Ru", "Ru", "Ru", "Ru", "Ru", "Ru", "Ru", "Ru", "Ru", "Ru", "Ru", "Ru", "Ru", "Ru", "Ru", "Ru", "Ru", "Ru", "Ru", "Ru", "Ru", "Ru", "Ru", "Ru", "Ru", "Ru", "Ru", "Ru", "Ru", "Ru", "Ru", "Ru", "Ru", "Ru", "Ru", "Ru", "Ru", "Ru", "Ru", "Ru", "Ru", "Ru", "Ru", "Ru", "Ru", "Ru", "Ru", "Ru"], "cartesian_positions_angstrom": [[-8.406, 6.972, -17.158], [-3.396, 8.377, -17.172], [-4.892, 3.416, -17.16], [0.111, 4.826, -17.136], [-5.896, 7.682, -17.153], [-10.908, 6.252, -17.139], [2.623, 5.542, -17.12], [-2.395, 4.118, -17.129], [-6.649, 5.197, -16.414], [1.874, 3.08, -16.356], [-1.651, 6.581, -16.367], [-4.154, 5.894, -16.36], [-3.154, 1.651, -16.349], [-0.637, 2.326, -16.333], [-9.142, 4.484, -16.348], [-7.627, 9.458, -16.32], [-6.185, 3.089, -14.901], [-7.153, 7.32, -14.875], [-4.621, 8.019, -14.873], [-9.64, 6.593, -14.857], [1.347, 5.169, -14.813], [-3.662, 3.774, -14.809], [-1.151, 4.475, -14.8], [-0.113, 0.2, -14.748], [-0.457, 7.052, -14.117], [0.632, 2.659, -14.098], [-5.432, 5.593, -14.099], [-7.871, 4.946, -14.088], [-8.886, 9.024, -14.052], [-2.919, 6.27, -14.057], [-1.908, 1.981, -14.032], [-6.313, 9.735, -13.927], [0.994, 6.019, -12.539], [-0.901, 3.571, -12.487], [-6.13, 7.523, -12.471], [-8.031, 10.588, -12.406], [-3.966, 4.683, -12.39], [-2.319, 8.172, -12.367], [-9.768, 7.381, -12.323], [-4.434, 9.642, -11.919], [-2.007, 7.166, -10.091], [-6.119, 6.934, -10.086], [-9.992, 7.038, -9.963], [-3.992, 5.709, -10.02], [-1.918, 1.654, -9.922], [-8.1, 5.5, -9.961], [3.928, 5.806, -9.919], [0.113, 6.024, -9.788], [-6.045, 8.417, -8.065], [-1.994, 8.498, -8.008], [-10.008, 8.552, -7.979], [-1.978, 2.912, -7.911], [-7.995, 9.905, -8.059], [-4.011, 4.277, -8.044], [0.029, 4.314, -8.06], [-8.048, 4.156, -7.963], [-6.011, 7.084, -6.011], [-2.004, 7.084, -6.011], [-10.018, 7.084, -6.011], [-2.004, 1.417, -6.011], [-8.014, 5.667, -6.011], [-4.007, 5.667, -6.011], [-8.014, 11.334, -6.011], [0.0, 5.667, -6.011], [-8.014, 4.25, -4.007], [-4.007, 4.25, -4.007], [-8.014, 9.918, -4.007], [0.0, 4.25, -4.007], [-6.011, 8.501, -4.007], [-2.004, 8.501, -4.007], [-10.018, 8.501, -4.007], [-2.004, 2.834, -4.007], [-6.011, 7.084, -2.004], [-2.004, 7.084, -2.004], [-10.018, 7.084, -2.004], [-2.004, 1.417, -2.004], [-8.014, 5.667, -2.004], [-4.007, 5.667, -2.004], [0.0, 0.0, -2.004], [0.0, 5.667, -2.004], [-8.014, 4.25, 0.0], [-4.007, 4.25, 0.0], [-8.014, 9.918, 0.0], [0.0, 4.25, 0.0], [-6.011, 8.501, 0.0], [-2.004, 8.501, 0.0], [-10.018, 8.501, 0.0], [-2.004, 2.834, 0.0], [-6.011, 7.084, 2.004], [-2.004, 7.084, 2.004], [-10.018, 7.084, 2.004], [-2.004, 1.417, 2.004], [-8.014, 5.667, 2.004], [-4.007, 5.667, 2.004], [-8.014, 11.334, 2.004], [0.0, 5.667, 2.004], [-8.014, 4.25, 4.007], [-4.007, 4.25, 4.007], [-8.014, 9.918, 4.007], [0.0, 4.25, 4.007], [-6.011, 8.501, 4.007], [-2.004, 8.501, 4.007], [2.004, 2.834, 4.007], [-2.004, 2.834, 4.007], [-6.011, 7.084, 6.011], [-2.004, 7.084, 6.011], [-10.018, 7.084, 6.011], [-2.004, 1.417, 6.011], [-8.014, 5.667, 6.011], [-4.007, 5.667, 6.011], [-8.014, 11.334, 6.011], [0.0, 5.667, 6.011], [-8.049, 4.17, 7.94], [-3.961, 4.202, 7.986], [-8.013, 9.93, 8.059], [0.0, 4.308, 8.068], [-1.992, 8.513, 7.994], [-10.028, 8.524, 7.997], [-6.05, 8.446, 8.053], [-1.952, 2.783, 8.064], [-8.267, 5.679, 9.805], [-0.034, 0.272, 9.835], [-3.914, 5.674, 9.884], [0.123, 5.901, 9.918], [-6.051, 6.84, 9.972], [-1.984, 7.169, 10.054], [-10.064, 7.246, 10.024], [-1.977, 1.631, 10.202], [-4.461, 9.638, 11.726], [-2.376, 8.248, 12.272], [-3.615, 4.582, 12.308], [-5.541, 7.454, 12.302], [-7.893, 10.713, 12.357], [0.236, 5.033, 12.55], [-8.283, 7.055, 12.662], [-6.143, 9.748, 13.789], [-1.669, 1.962, 13.897], [-7.657, 4.845, 13.914], [-2.688, 6.264, 13.917], [0.815, 2.661, 13.919], [-0.194, 6.987, 13.927], [-5.171, 5.515, 13.944], [-8.707, 9.077, 13.951], [-3.381, 3.725, 14.656], [-11.942, 5.88, 14.654], [-0.921, 4.487, 14.7], [-6.907, 7.293, 14.703], [1.574, 5.169, 14.717], [-9.482, 6.575, 14.719], [-4.402, 8.009, 14.728], [-5.924, 3.054, 14.739], [-7.413, 9.433, 16.171], [-8.927, 4.479, 16.189], [-1.418, 6.582, 16.198], [-3.929, 5.875, 16.203], [-2.921, 1.629, 16.233], [-6.422, 5.178, 16.246], [-9.935, 8.717, 16.253], [-0.417, 2.334, 16.26], [0.335, 4.809, 16.982], [2.845, 5.534, 16.992], [-8.179, 6.952, 16.997], [-2.176, 4.104, 17.003], [-3.164, 8.358, 17.015], [-4.664, 3.406, 17.011], [-5.661, 7.671, 17.029], [-10.694, 6.234, 17.033], [-0.159, 6.947, 18.558], [-2.666, 6.237, 18.573], [-1.663, 1.987, 18.564], [-6.174, 9.78, 18.582], [-5.166, 5.535, 18.587], [-8.678, 9.068, 18.557], [-7.681, 4.821, 18.58], [0.831, 2.691, 18.574], [-5.92, 3.05, 19.386], [-4.419, 8.01, 19.398], [-3.421, 3.76, 19.392], [-11.933, 5.876, 19.402], [-6.926, 7.301, 19.386], [1.591, 5.173, 19.378], [-9.429, 6.589, 19.391], [-0.917, 4.473, 19.384], [-1.414, 6.595, 20.932], [-3.924, 5.886, 20.94], [-2.918, 1.632, 20.92], [-7.426, 9.419, 20.941], [-6.427, 5.176, 20.939], [-9.925, 8.715, 20.931], [-8.927, 4.466, 20.947], [-0.41, 2.343, 20.935], [-3.163, 8.369, 21.75], [-5.674, 7.653, 21.749], [-4.669, 3.407, 21.747], [2.841, 5.524, 21.732], [-8.177, 6.945, 21.755], [0.346, 4.825, 21.727], [-10.682, 6.235, 21.74], [-2.169, 4.114, 21.73]]}, "structure_relaxed_in_r2scan": {"lattice_angstrom": [[4.007, 5.667, 0.0], [-12.022, 5.667, 0.0], [5.798, -0.736, 40.506]], "species": ["Ru", "Ru", "Ru", "Ru", "Ru", "Ru", "Ru", "Ru", "Ru", "Ru", "Ru", "Ru", "Ru", "Ru", "Ru", "Ru", "Ru", "Ru", "Ru", "Ru", "Ru", "Ru", "Ru", "Ru", "Ru", "Ru", "Ru", "Ru", "Ru", "Ru", "Ru", "Ru", "Se", "Se", "Zn", "Se", "Se", "Zn", "Zn", "Se", "Se", "Se", "Se", "Zn", "Se", "Zn", "Zn", "Zn", "Zn", "Zn", "Zn", "Zn", "Se", "Se", "Se", "Se", "Se", "Se", "Se", "Se", "Zn", "Zn", "Zn", "Zn", "Se", "Se", "Se", "Se", "Zn", "Zn", "Zn", "Zn", "Se", "Se", "Se", "Se", "Zn", "Zn", "Zn", "Zn", "Se", "Se", "Se", "Se", "Zn", "Zn", "Zn", "Zn", "Se", "Se", "Se", "Se", "Zn", "Zn", "Zn", "Zn", "Se", "Se", "Se", "Se", "Zn", "Zn", "Zn", "Zn", "Se", "Se", "Se", "Se", "Zn", "Zn", "Zn", "Zn", "Se", "Se", "Se", "Se", "Zn", "Zn", "Zn", "Zn", "Zn", "Zn", "Zn", "Zn", "Se", "Se", "Se", "Se", "Se", "Zn", "Se", "Zn", "Se", "Se", "Se", "Ru", "Zn", "Ru", "Ru", "Zn", "Ru", "Ru", "Ru", "Ru", "Ru", "Ru", "Ru", "Ru", "Ru", "Ru", "Ru", "Ru", "Ru", "Ru", "Ru", "Ru", "Ru", "Ru", "Ru", "Ru", "Ru", "Ru", "Ru", "Ru", "Ru", "Ru", "Ru", "Ru", "Ru", "Ru", "Ru", "Ru", "Ru", "Ru", "Ru", "Ru", "Ru", "Ru", "Ru", "Ru", "Ru", "Ru", "Ru", "Ru", "Ru", "Ru", "Ru", "Ru", "Ru", "Ru", "Ru", "Ru", "Ru", "Ru", "Ru", "Ru", "Ru", "Ru", "Ru"], "cartesian_positions_angstrom": [[-8.47, 6.989, -17.191], [-3.467, 8.397, -17.199], [-4.972, 3.44, -17.18], [0.043, 4.854, -17.17], [-5.969, 7.694, -17.189], [-10.966, 6.262, -17.175], [2.561, 5.567, -17.164], [-2.464, 4.133, -17.165], [-6.716, 5.187, -16.399], [1.799, 3.106, -16.369], [-1.713, 6.583, -16.368], [-4.218, 5.909, -16.389], [-3.214, 1.681, -16.384], [-0.698, 2.336, -16.364], [-9.21, 4.501, -16.374], [-7.706, 9.46, -16.368], [-6.251, 3.088, -14.912], [-7.237, 7.337, -14.891], [-4.676, 8.029, -14.898], [-9.709, 6.605, -14.903], [1.288, 5.175, -14.869], [-3.73, 3.776, -14.84], [-1.221, 4.498, -14.843], [-0.186, 0.241, -14.809], [-0.518, 7.064, -14.118], [0.578, 2.678, -14.097], [-5.497, 5.627, -14.133], [-7.966, 4.962, -14.073], [-8.941, 9.071, -14.056], [-3.004, 6.264, -14.071], [-1.97, 1.998, -14.06], [-6.402, 9.756, -14.045], [0.978, 6.021, -12.589], [-0.995, 3.598, -12.526], [-6.033, 7.616, -12.514], [-8.033, 10.632, -12.439], [-4.029, 4.729, -12.395], [-2.303, 8.073, -12.348], [-9.776, 7.411, -12.356], [-4.254, 9.63, -11.875], [-1.973, 7.126, -10.044], [-6.083, 6.994, -10.104], [-9.953, 7.017, -9.994], [-3.99, 5.716, -10.024], [-1.913, 1.629, -9.924], [-8.022, 5.508, -9.979], [3.957, 5.81, -9.918], [0.132, 6.008, -9.696], [-6.018, 8.427, -8.081], [-1.984, 8.502, -8.014], [-9.971, 8.518, -8.015], [-1.977, 2.902, -7.928], [-7.977, 9.905, -8.051], [-4.002, 4.28, -8.037], [0.054, 4.269, -8.019], [-8.024, 4.174, -7.96], [-6.011, 7.084, -6.011], [-2.004, 7.084, -6.011], [-10.018, 7.084, -6.011], [-2.004, 1.417, -6.011], [-8.014, 5.667, -6.011], [-4.007, 5.667, -6.011], [-8.014, 11.334, -6.011], [0.0, 5.667, -6.011], [-8.014, 4.25, -4.007], [-4.007, 4.25, -4.007], [-8.014, 9.918, -4.007], [0.0, 4.25, -4.007], [-6.011, 8.501, -4.007], [-2.004, 8.501, -4.007], [-10.018, 8.501, -4.007], [-2.004, 2.834, -4.007], [-6.011, 7.084, -2.004], [-2.004, 7.084, -2.004], [-10.018, 7.084, -2.004], [-2.004, 1.417, -2.004], [-8.014, 5.667, -2.004], [-4.007, 5.667, -2.004], [0.0, 0.0, -2.004], [0.0, 5.667, -2.004], [-8.014, 4.25, 0.0], [-4.007, 4.25, 0.0], [-8.014, 9.918, 0.0], [0.0, 4.25, 0.0], [-6.011, 8.501, 0.0], [-2.004, 8.501, 0.0], [-10.018, 8.501, 0.0], [-2.004, 2.834, 0.0], [-6.011, 7.084, 2.004], [-2.004, 7.084, 2.004], [-10.018, 7.084, 2.004], [-2.004, 1.417, 2.004], [-8.014, 5.667, 2.004], [-4.007, 5.667, 2.004], [-8.014, 11.334, 2.004], [0.0, 5.667, 2.004], [-8.014, 4.25, 4.007], [-4.007, 4.25, 4.007], [-8.014, 9.918, 4.007], [0.0, 4.25, 4.007], [-6.011, 8.501, 4.007], [-2.004, 8.501, 4.007], [2.004, 2.834, 4.007], [-2.004, 2.834, 4.007], [-6.011, 7.084, 6.011], [-2.004, 7.084, 6.011], [-10.018, 7.084, 6.011], [-2.004, 1.417, 6.011], [-8.014, 5.667, 6.011], [-4.007, 5.667, 6.011], [-8.014, 11.334, 6.011], [0.0, 5.667, 6.011], [-8.053, 4.186, 7.952], [-3.964, 4.207, 7.98], [-8.014, 9.92, 8.04], [0.0, 4.297, 8.048], [-2.001, 8.524, 7.996], [-10.029, 8.516, 8.002], [-6.043, 8.446, 8.064], [-1.957, 2.78, 8.074], [-8.268, 5.668, 9.86], [-0.042, 0.285, 9.787], [-3.919, 5.692, 9.878], [0.118, 5.915, 9.872], [-6.06, 6.853, 9.963], [-1.977, 7.172, 10.032], [-10.071, 7.238, 10.015], [-1.982, 1.626, 10.197], [-4.431, 9.588, 11.749], [-2.284, 8.226, 12.279], [-3.593, 4.614, 12.308], [-5.557, 7.429, 12.319], [-7.902, 10.72, 12.374], [0.22, 5.037, 12.57], [-8.299, 7.038, 12.676], [-6.156, 9.739, 13.802], [-1.663, 1.982, 13.934], [-7.65, 4.852, 13.908], [-2.703, 6.298, 13.932], [0.804, 2.678, 13.961], [-0.204, 7.016, 13.939], [-5.166, 5.531, 13.956], [-8.698, 9.059, 13.966], [-3.382, 3.77, 14.688], [-11.942, 5.857, 14.68], [-0.922, 4.526, 14.734], [-6.921, 7.307, 14.738], [1.555, 5.2, 14.747], [-9.485, 6.566, 14.748], [-4.412, 7.994, 14.761], [-5.923, 3.067, 14.77], [-7.42, 9.423, 16.218], [-8.934, 4.481, 16.212], [-1.414, 6.592, 16.218], [-3.935, 5.891, 16.252], [-2.919, 1.646, 16.263], [-6.416, 5.174, 16.252], [-9.938, 8.73, 16.282], [-0.417, 2.33, 16.317], [0.331, 4.806, 17.021], [2.832, 5.551, 17.028], [-8.184, 6.974, 17.022], [-2.179, 4.122, 17.031], [-3.166, 8.357, 17.028], [-4.675, 3.396, 17.03], [-5.665, 7.705, 17.049], [-10.69, 6.224, 17.054], [-0.161, 6.944, 18.586], [-2.673, 6.24, 18.605], [-1.667, 1.999, 18.602], [-6.175, 9.79, 18.602], [-5.185, 5.532, 18.605], [-8.68, 9.074, 18.582], [-7.678, 4.824, 18.608], [0.831, 2.696, 18.601], [-5.925, 3.048, 19.426], [-4.431, 8.018, 19.43], [-3.427, 3.768, 19.421], [-11.938, 5.873, 19.43], [-6.93, 7.307, 19.421], [1.589, 5.173, 19.414], [-9.435, 6.596, 19.429], [-0.921, 4.476, 19.418], [-1.415, 6.596, 20.94], [-3.923, 5.894, 20.944], [-2.927, 1.633, 20.932], [-7.43, 9.423, 20.948], [-6.425, 5.178, 20.946], [-9.936, 8.724, 20.946], [-8.935, 4.479, 20.952], [-0.418, 2.344, 20.939], [-3.176, 8.381, 21.747], [-5.672, 7.663, 21.753], [-4.672, 3.408, 21.759], [2.842, 5.527, 21.743], [-8.182, 6.955, 21.75], [0.332, 4.818, 21.745], [-10.691, 6.239, 21.753], [-2.174, 4.118, 21.737]]}}], "notes_on_the_results": {"notes": ["in cells 1 and 3 the two interfaces together are rich in the semiconductor's anions, as the search could choose among a face's endings and add atoms; a real contact with fewer to draw on could have another barrier", "the search could add or remove atoms at the chemical potentials given, as if from a reservoir, and the interface energy includes what that gained; had the two crystals been their only source, with pure elements left over, the same cells would give 2.13 J/m², or less if those elements reacted in turn", "the calculated gap is 0.2 to 0.4 eV narrower than the measured one"]}, "run_times": ["structure search with the learned potential PET-MAD, 6 runs (96 to 240 atoms): 576 to 1,109 s each on 16 vCPUs (AMD EPYC).", "r²SCAN relaxation in our DFT code, 2 runs (167 to 172 atoms): 230 to 277 s each on 16 vCPUs (AMD EPYC).", "r²SCAN single point in our DFT code (167 atoms): 776 s on 60 vCPUs (AMD EPYC).", "r²SCAN relaxation in our DFT code, 2 runs (199 to 240 atoms): 399 to 1,036 s each on 60 vCPUs (AMD EPYC).", "r²SCAN single point in our DFT code, 3 runs (172 to 240 atoms): 260 to 571 s each on 60 vCPUs (AMD EPYC)."]}